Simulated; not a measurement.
{"formula": "AsSF", "space_group": "P2_1/m", "property": "electric field gradients and quadrupole couplings", "method": {"name": "r²SCAN+rVV10", "program": "dft", "known_error": "In our tests on 74 crystals, 83 quadrupole couplings of various elements lay typically 10% from the measured ones, and within 25% four times in five, though small ones can be far off."}, "notes": ["The gradients are for atoms at rest. Vzz is the tensor's principal value of largest size. A coupling is the size of eQVzz/h, for the isotope's tabulated quadrupole moment Q (Stone, IAEA, INDC(NDS)-0833, 2021).", "The remaining notes are on the crystal's structure and ground state.", "The gap in r²SCAN+rVV10 is typically 20 to 30% too narrow, by our tests."], "caution": "Some of these results are doubtful; see the notes after them.", "values": {"sites": {"As": {"Vzz_1e21_V_per_m2": -23.7, "asymmetry": 0.97, "Vzz_axis": "at 76° to its shortest bond (to F)", "isotope": "75As", "quadrupole_coupling_size_MHz": 178, "highest_NQR_line_MHz": 102}, "S": {"Vzz_1e21_V_per_m2": -18.6, "asymmetry": 0.42, "isotope": "33S", "quadrupole_coupling_size_MHz": 31.1, "highest_NQR_line_MHz": 16.0}, "F": {"Vzz_1e21_V_per_m2": 16.7, "asymmetry": 0.04}}}, "structure": {"cell": {"a": 4.668, "b": 3.266, "c": 8.117, "beta": 92.7}, "sites": [["As", "2e", 0.2366, 0.25, 0.1702], ["S", "2e", 0.764, 0.25, 0.6393], ["F", "2e", 0.6166, 0.25, 0.1407]], "relaxed_in": "r²SCAN+rVV10", "starting_structure": "a calculated one from the Alexandria database"}, "ground_state": {"method": "r²SCAN+rVV10", "program": "dft", "energy_above_hull_meV_per_atom": 54, "magnetic_order": "none"}, "notes_on_the_results": {"notes": ["By Löwdin's projections, As's p orbital along the axis of Vzz holds 1.05 electrons, and the two across it 0.68 each on average. These counts move charge from anions to cations, so they compare only between sites with like neighbours, and to about 0.03 electron. In our tests such counts followed large changes of a gradient, but not always those of about 10%.", "Where the asymmetry is near 1, Vzz's sign and axis say little.", "The remaining notes are on the crystal's structure and ground state.", "The crystal's relaxation began in space group P-1 with 6 atoms in the primitive cell, and ended within 0.03 Å of the higher symmetry of space group P2_1/m.", "Started from a learned potential's guess instead, DFT relaxes the crystal into another form, with space group C2/m and 20.57 Å³ per atom, which is 5 meV per atom lower."]}, "run_times": {"this_property": ["r²SCAN+rVV10 single point with electric field gradients (6 atoms, 324 k-points): 7 s on 16 vCPUs (AMD EPYC).", "r²SCAN+rVV10 single point (6 atoms, 324 k-points): 8 s on 16 vCPUs (AMD EPYC).", "Together these used 4.0 vCPU-minutes."]}}